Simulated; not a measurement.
{"formula": "VIr2Pd", "space_group": "Ama2", "property": "Bader charges", "method": {"name": "r²SCAN, with Bader's analysis of the density", "program": "our DFT code", "known_error": "In our tests on over 100 crystals, our DFT code's and VASP's mean charges of an element differed by 0.01 e in the median, and by about 0.3 e at most, in perchlorates, where our DFT code's match a calculation with all the electrons."}, "notes": ["Sites are numbered by element in the order of the structure's list, and are given only where an element's atoms differ by 0.05 e or more.", "A Bader charge is not an oxidation state: in a salt it's usually smaller, and in an alloy it also counts how the atoms share the space.", "Our own script averages the atoms' charges, and gives any maximum of the density on a bond between two like atoms of a non-metal or metalloid to those atoms.", "Electrons between the atoms, as in an electride, count as an atom's unless the density has a maximum there.", "The values leave out spin–orbit coupling."], "values": {"mean_charges_e": {"V": 1.37, "Ir": -0.53, "Pd": -0.3}, "charges_of_unlike_sites_e": {"Ir1": -0.56, "Ir2": -0.5}, "mean_basin_volumes_Å3": {"V": 8.8, "Ir": 16.3, "Pd": 14.3}}, "structure": {"cell": {"a": 4.342, "b": 9.452, "c": 5.423}, "sites": [["V", "4b", 0.25, 0.1708, 0], ["Ir", "4b", 0.25, 0.1694, 0.4949], ["Ir", "4b", 0.25, 0.4179, 0.7469], ["Pd", "4b", 0.25, 0.4171, 0.2514]], "relaxed_in": "r²SCAN", "starting_structure": "a calculated one from the Open Quantum Materials Database"}, "ground_state": {"method": "r²SCAN", "program": "our DFT code", "energy_above_hull_meV_per_atom": 84, "magnetic_order": "none"}, "run_times": {"this_property": ["Our DFT code, r²SCAN single point with Bader charges (8 atoms, 864 k-points): 49 s on 4 vCPUs (AMD EPYC)."]}}